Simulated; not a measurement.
{"formula": "Sr5Ca2Bi5", "space_group": "C2/m", "property": "Bader charges", "method": {"name": "r²SCAN+rVV10, with Bader's analysis of the density", "program": "our DFT code", "known_error": "In our tests on over 100 crystals, our DFT code's and VASP's mean charges of an element differed by 0.01 e in the median, and by about 0.3 e at most, in perchlorates, where our DFT code's match a calculation with all the electrons."}, "notes": ["Sites are numbered by element in the order of the structure's list, and are given only where an element's atoms differ by 0.05 e or more.", "A Bader charge is not an oxidation state: in a salt it's usually smaller, and in an alloy it also counts how the atoms share the space.", "Our own script averages the atoms' charges, and gives any maximum of the density on a bond between two like atoms of a non-metal or metalloid to those atoms.", "Electrons between the atoms, as in an electride, count as an atom's unless the density has a maximum there.", "The values leave out spin–orbit coupling."], "structure": {"cell": {"a": 16.275, "b": 4.526, "c": 13.534, "beta": 107.27}, "sites": [["Sr", "2a", 0, 0, 0], ["Sr", "4i", 0.1594, 0, 0.5511], ["Sr", "4i", 0.247, 0, 0.8576], ["Ca", "4i", 0.4525, 0, 0.7103], ["Bi", "2d", 0, 0.5, 0.5], ["Bi", "4i", 0.1896, 0, 0.3034], ["Bi", "4i", 0.3889, 0, 0.0914]], "relaxed_in": "r²SCAN+rVV10", "starting_structure": "a calculated one from the Alexandria database"}, "values": {"mean_charges_e": {"Sr": 1.38, "Ca": 1.39, "Bi": -1.94}, "charges_of_unlike_sites_e": {"Bi1": -1.88, "Bi2": -2.03, "Bi3": -1.86}, "mean_basin_volumes_Å3": {"Sr": 23.6, "Ca": 17.7, "Bi": 64.6}}, "ground_state": {"method": "r²SCAN+rVV10", "program": "our DFT code", "energy_above_hull_meV_per_atom": 90, "magnetic_order": "none"}, "run_times": {"this_property": ["Our DFT code, r²SCAN+rVV10 single point with Bader charges (12 atoms, 225 k-points): 31 s on 16 vCPUs (AMD EPYC)."]}}